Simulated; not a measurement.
{"series": "Core levels after adsorption of the β-diketones on hydroxylated monoclinic ZrO₂(-111), with 4.5 bridging OH per nm²", "what_changes": "the end groups", "about": "These values are gathered from the members' own records, and the series may have further members that aren't given here. A pair of members is compared in the methods that have both. The methods disagree on it if two put it in opposite orders, each by more than any stated margin, and it's otherwise too close to tell if one is within that margin. Signs are counted likewise. A percentage is null where the mean size is within the margin. Agreement between methods doesn't show that they're right.", "quantities": [{"quantity": "O 1s binding energy from the clean face's vacuum level, in eV", "methods_and_checks": ["Plane-wave PAW DFT in VASP 6.6.1, as the difference of total energies with and without a core hole, corrected on a surface for the hole's periodic images. Each functional takes the same structure, which r²SCAN+rVV10 in our DFT code relaxed, mostly from a learned potential's proposal. Each element's binding energies are tied to one measured line, so the functionals' agreement on their size shows little, and it's their changes between members that test them. The runs have a frozen core, and on our test molecules r²SCAN's 2p shifts of Al, Si, P and S were on average 6 to 7% larger than all-electron PySCF's, by up to 0.6 eV, and some metals' were off by as large a share or more. A small shift whose initial- and final-state parts nearly cancel can be off by a larger one. A member with unlike atoms of an element gives the sort that its note names. Unless the quantity names an element, that atom can be of another element from one member to the next, as the one that binds comes first. Outside metals each face has its own zero, its vacuum level, so a change of binding energy between faces includes that of their potentials, and spectra wouldn't show it as it stands. Members can differ in their site and coverage, and their own records have the known errors."], "members": [{"member": "Hacac", "note": "1s of O in Hacac, bonded to C, and to Zr of the surface; its sort is unchecked against measurements", "r²SCAN": 535.94, "HSE06": 535.92, "PBEsol": 536.06}, {"member": "Hhfac", "note": "1s of O in Hhfac, bonded to C, and to Zr of the surface; its sort is unchecked against measurements", "r²SCAN": 536.27, "HSE06": 536.26, "PBEsol": 536.34}], "agreement": {"margin": 0.1, "all methods": {"on_each_member's_sign": {"agree": 2, "disagree": 0}, "on_each_pair's_order": {"agree": 1, "disagree": 0}}, "HSE06 against r²SCAN": {"on_each_member's_sign": {"agree": 2, "disagree": 0}, "on_each_pair's_order": {"agree": 1, "disagree": 0}, "mean_difference": -0.015, "mean_absolute_difference_as_percent_of_the_mean_size": 0.0, "mean_absolute_difference_in_changes_between_members_as_percent_of_their_mean_size": 3.0}, "PBEsol against r²SCAN": {"on_each_member's_sign": {"agree": 2, "disagree": 0}, "on_each_pair's_order": {"agree": 1, "disagree": 0}, "mean_difference": 0.095, "mean_absolute_difference_as_percent_of_the_mean_size": 0.0, "mean_absolute_difference_in_changes_between_members_as_percent_of_their_mean_size": 15.2}}}, {"quantity": "shift of the named atom's line from the free molecule's, in eV", "methods_and_checks": ["Plane-wave PAW DFT in VASP 6.6.1, as the difference of total energies with and without a core hole, corrected on a surface for the hole's periodic images. Each functional takes the same structure, which r²SCAN+rVV10 in our DFT code relaxed, mostly from a learned potential's proposal. Each element's binding energies are tied to one measured line, so the functionals' agreement on their size shows little, and it's their changes between members that test them. The runs have a frozen core, and on our test molecules r²SCAN's 2p shifts of Al, Si, P and S were on average 6 to 7% larger than all-electron PySCF's, by up to 0.6 eV, and some metals' were off by as large a share or more. A small shift whose initial- and final-state parts nearly cancel can be off by a larger one. A member with unlike atoms of an element gives the sort that its note names. Unless the quantity names an element, that atom can be of another element from one member to the next, as the one that binds comes first. Outside metals each face has its own zero, its vacuum level, so a change of binding energy between faces includes that of their potentials, and spectra wouldn't show it as it stands. Members can differ in their site and coverage, and their own records have the known errors."], "members": [{"member": "Hacac", "note": "1s of O in Hacac, bonded to C, and to Zr of the surface; counted from free Hacac's O bonded to C; its sort is unchecked against measurements"}, {"member": "Hhfac", "note": "1s of O in Hhfac, bonded to C, and to Zr of the surface; counted from free Hhfac's O bonded to C; its sort is unchecked against measurements", "HSE06": -2.65, "PBEsol": -2.61}]}, {"quantity": "C 1s binding energy from the clean face's vacuum level, in eV", "methods_and_checks": ["Plane-wave PAW DFT in VASP 6.6.1, as the difference of total energies with and without a core hole, corrected on a surface for the hole's periodic images. Each functional takes the same structure, which r²SCAN+rVV10 in our DFT code relaxed, mostly from a learned potential's proposal. Each element's binding energies are tied to one measured line, so the functionals' agreement on their size shows little, and it's their changes between members that test them. The runs have a frozen core, and on our test molecules r²SCAN's 2p shifts of Al, Si, P and S were on average 6 to 7% larger than all-electron PySCF's, by up to 0.6 eV, and some metals' were off by as large a share or more. A small shift whose initial- and final-state parts nearly cancel can be off by a larger one. A member with unlike atoms of an element gives the sort that its note names. Unless the quantity names an element, that atom can be of another element from one member to the next, as the one that binds comes first. Outside metals each face has its own zero, its vacuum level, so a change of binding energy between faces includes that of their potentials, and spectra wouldn't show it as it stands. Members can differ in their site and coverage, and their own records have the known errors."], "members": [{"member": "Hacac", "note": "1s of C in Hacac, bonded to O and 2 C, and to O of the surface; its sort is unchecked against measurements", "r²SCAN": 292.89, "HSE06": 293.06, "PBEsol": 292.87}, {"member": "Hhfac", "note": "1s of C in Hhfac, bonded to O and 2 C, and to O of the surface; its sort is unchecked against measurements", "r²SCAN": 293.47, "HSE06": 293.69, "PBEsol": 293.37}], "agreement": {"margin": 0.1, "all methods": {"on_each_member's_sign": {"agree": 2, "disagree": 0}, "on_each_pair's_order": {"agree": 1, "disagree": 0}}, "HSE06 against r²SCAN": {"on_each_member's_sign": {"agree": 2, "disagree": 0}, "on_each_pair's_order": {"agree": 1, "disagree": 0}, "mean_difference": 0.195, "mean_absolute_difference_as_percent_of_the_mean_size": 0.1, "mean_absolute_difference_in_changes_between_members_as_percent_of_their_mean_size": 8.6}, "PBEsol against r²SCAN": {"on_each_member's_sign": {"agree": 2, "disagree": 0}, "on_each_pair's_order": {"agree": 1, "disagree": 0}, "mean_difference": -0.06, "mean_absolute_difference_as_percent_of_the_mean_size": 0.0, "mean_absolute_difference_in_changes_between_members_as_percent_of_their_mean_size": 13.8}}}, {"quantity": "shift from the substrate's own line, of a surface atom that the species has changed, in eV", "methods_and_checks": ["Plane-wave PAW DFT in VASP 6.6.1, as the difference of total energies with and without a core hole, corrected on a surface for the hole's periodic images. Each functional takes the same structure, which r²SCAN+rVV10 in our DFT code relaxed, mostly from a learned potential's proposal. Each element's binding energies are tied to one measured line, so the functionals' agreement on their size shows little, and it's their changes between members that test them. The runs have a frozen core, and on our test molecules r²SCAN's 2p shifts of Al, Si, P and S were on average 6 to 7% larger than all-electron PySCF's, by up to 0.6 eV, and some metals' were off by as large a share or more. A small shift whose initial- and final-state parts nearly cancel can be off by a larger one. A member with unlike atoms of an element gives the sort that its note names. Unless the quantity names an element, that atom can be of another element from one member to the next, as the one that binds comes first. Outside metals each face has its own zero, its vacuum level, so a change of binding energy between faces includes that of their potentials, and spectra wouldn't show it as it stands. Members can differ in their site and coverage, and their own records have the known errors."], "members": [{"member": "Hacac", "note": "3d5/2 of surface Zr bonded to 6 O, and to O of the species; its sort is unchecked against measurements", "r²SCAN": -0.24, "HSE06": -0.24, "PBEsol": -0.21}, {"member": "Hhfac", "note": "3d5/2 of surface Zr bonded to 6 O, and to O of the species; its sort is unchecked against measurements", "r²SCAN": -0.19, "HSE06": -0.2, "PBEsol": -0.18}], "agreement": {"margin": 0.1, "all methods": {"on_each_member's_sign": {"agree": 2, "disagree": 0}, "on_each_pair's_order": {"agree": 0, "disagree": 0, "too_close_to_tell": 1}}, "HSE06 against r²SCAN": {"on_each_member's_sign": {"agree": 2, "disagree": 0}, "on_each_pair's_order": {"agree": 0, "disagree": 0, "too_close_to_tell": 1}, "mean_difference": -0.005, "mean_absolute_difference_as_percent_of_the_mean_size": 2.3, "mean_absolute_difference_in_changes_between_members_as_percent_of_their_mean_size": null}, "PBEsol against r²SCAN": {"on_each_member's_sign": {"agree": 2, "disagree": 0}, "on_each_pair's_order": {"agree": 0, "disagree": 0, "too_close_to_tell": 1}, "mean_difference": 0.02, "mean_absolute_difference_as_percent_of_the_mean_size": 9.3, "mean_absolute_difference_in_changes_between_members_as_percent_of_their_mean_size": null}}}]}